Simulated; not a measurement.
{"formula": "Cs3TlCe2Se6", "space_group": "C2/m", "property": "orbital make-up of the electronic states", "method": {"name": "r²SCAN+rVV10, with Löwdin's projections of the states", "program": "our DFT code", "known_error": "In our tests on 61 crystals, our DFT code and VASP agreed within 0.05 eV on a centre and 1 point on a share nine times in ten, but another choice of orbitals often changes a share by 10 to 60% of itself, and typically moves a centre by 0.1 eV, or by 0.3 for an early metal's d and 0.7 for a metal's p."}, "notes": ["Our DFT code projects the states on free atoms' orbitals, made orthogonal by Löwdin's method, and our own script averages over energy, so counts and shares are approximate.", "A shell's centre is the mean energy of the middle 80% of its filled states, over all its element's atoms, and its marks are the means around their 10% and 90% points. Its count includes its share of the bonds, so a formally empty shell has one too.", "Energies are from the valence-band top, and states are counted down to −12 eV, or −17 for Cs 5p, Tl 6s, Tl 6p, Ce 5d and Se 4p. A shell may have gaps between its marks, so its centre is a mean and needn't be a level. Weight in a distant band can pull a mark far out, and the centre too.", "The shares of the highest filled and the lowest empty state are means over any states that are degenerate with them. Those within 0.3 eV can differ, since a flatter band nearby can outweigh that state.", "The rest of the states lies in shells that aren't named, such as most elements' outer s, or in no orbital, as between the atoms. Most metals' empty p shells aren't projected on, so their neighbours' counts and shares take in part of that weight.", "The empty d shell of Cs isn't projected on, so the other atoms' shares take in part of that weight.", "The d shell of Ce is wide enough to take in part of the neighbours' states, so its weight in the filled states can be too high.", "These states are calculated without spin–orbit coupling, which would split Ce 4f, Cs 5p, Se 4p and Tl 6p.", "The remaining notes are on the crystal's structure and ground state.", "r²SCAN leaves the 4f electron of trivalent Ce at the Fermi level, which can make an insulator a metal. A partly filled 4f shell has several states in r²SCAN, and a calculation can end in one that is up to 0.1 eV per atom above the lowest.", "Without spin–orbit coupling, a narrow gap in r²SCAN+rVV10 of a compound of Sb, Te, Hg or Tl can be too wide as well as too narrow."], "caution": "The crystal's structure or ground state is in some doubt; see the notes after the results.", "values": {"filled_shells": {"Cs 5p": {"electrons_per_atom": 6.0, "centre_eV": -8.48, "lower_mark_eV": -8.9, "upper_mark_eV": -8.3}, "Tl 6s": {"electrons_per_atom": 1.9, "centre_eV": -3.77, "lower_mark_eV": -4.9, "upper_mark_eV": -0.2}, "Tl 6p": {"electrons_per_atom": 1.1, "centre_eV": null, "lower_mark_eV": null, "upper_mark_eV": -1.2}, "Ce 5d": {"electrons_per_atom": 2.1, "centre_eV": null, "lower_mark_eV": null, "upper_mark_eV": -1.1}, "Ce 4f": {"electrons_per_atom": 1.0, "centre_eV": -0.99, "lower_mark_eV": -1.7, "upper_mark_eV": -0.4}, "Se 4p": {"electrons_per_atom": 4.7, "centre_eV": -1.62, "lower_mark_eV": -2.7, "upper_mark_eV": -0.8}}, "shares_within_0.3_eV_of_the_valence_band_top_percent": {"Se 4p": 50, "Tl 6s": 24, "Ce 4f": 12, "Ce 5d": 10, "the rest": 3}, "shares_within_0.3_eV_of_the_conduction_band_bottom_percent": {"Ce 4f": 96, "Se 4p": 2, "Ce 5d": 1, "the rest": 1}, "shares_of_the_highest_filled_state_percent": {"Se 4p": 50, "Tl 6s": 23, "Ce 4f": 13, "Ce 5d": 9, "the rest": 6}, "shares_of_the_lowest_empty_state_percent": {"Ce 4f": 99, "Tl 6p": 1}}, "structure": {"cell": {"a": 7.678, "b": 13.214, "c": 8.556, "beta": 106.97}, "sites": [["Cs", "2a", 0, 0, 0], ["Cs", "4g", 0, 0.3498, 0], ["Tl", "2d", 0, 0.5, 0.5], ["Ce", "4h", 0, 0.1682, 0.5], ["Se", "4i", 0.1927, 0, 0.684], ["Se", "8j", 0.2491, 0.1858, 0.3059]], "relaxed_in": "r²SCAN+rVV10", "starting_structure": "a calculated one from the Alexandria database"}, "ground_state": {"method": "r²SCAN+rVV10", "program": "our DFT code", "energy_above_hull_meV_per_atom": 30, "magnetic_order": "none"}, "notes_on_the_results": {"notes": ["Part of Tl 6p lies far down, among the s bands, which pull its lower mark down to −11.8 eV, and can pull its centre too, which comes out at −3.33 eV, so neither is given as a value.", "Part of Ce 5d lies far down, among the s bands, which pull its lower mark down to −11.3 eV, and can pull its centre too, which comes out at −2.96 eV, so neither is given as a value.", "The highest energy at which Cs 5p holds most of the states is −8.18 eV, and the next band begins 3.20 eV above that.", "The remaining notes are on the crystal's structure and ground state.", "Its Ce comes out tetravalent, with no moment, which is doubtful in a compound without N, O, F or Cl: in our tests Ce was trivalent in all 30 such compounds that had a gap and a measured structure, though most of their formulas ask for that. So the real crystal, if it exists, may have moments on Ce, and then a narrower gap or none, whatever the method's usual error."]}, "run_times": {"this_property": ["Our DFT code, r²SCAN+rVV10 single point with density of states (12 atoms, 100 k-points, 567-point k-mesh for the density of states): 47 s on 16 vCPUs (AMD EPYC)."]}}